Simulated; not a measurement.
{"fragment": "HCl", "formula": "HCl", "covered_by": "Cl*, 6 in the cell, or 5.7 a nm²", "face": "δ-Ni₂Si(100)", "about": "Part of a network of reactions for the thermal atomic layer deposition of Ni2Si on itself. The slab was cut from the crystal at rev-vdW-DF2's lattice (a = 5.016, b = 3.715, c = 7.040 Å), and is 6.9 Å thick, with its lowest 44% of atoms held and Ni outermost. In rev-vdW-DF2 it had the lowest surface energy, by only 1 to 3%, of 57 endings of 9 low-index faces that aren't polar, each in its smallest cell, at chemical potentials midway between those of the film's equilibria with its two neighbouring solids. In rev-vdW-DF2's tests of this slab with Cl, CO and an adatom, a finer k-mesh than the energies' moved an energy of adsorption by up to 0.007 eV (0.5%), a wider cell (where the site was the same) by 0.009 eV (0.7%), and more held layers by 0.07 eV (5.0%), where the percentages are of those energies' mean size. The film is taken to be this form of the crystal, though it may grow in another, or be amorphous.", "method": "Plane-wave PAW DFT in our DFT code. rev-vdW-DF2 made the structures and vibrations, from starts that learned potentials proposed, and r²SCAN+rVV10, optB88-vdW and RPBE are single points on those structures. optB88-vdW is close kin to rev-vdW-DF2, so their agreement shows little. RPBE has no dispersion, so it binds large fragments too weakly, to the slab and to each other. A star marks what is adsorbed. Energies are electronic, with no zero-point energy unless they say so. PET-MAD ran with D3 dispersion. The slab is Ni48Si24, with its lowest 32 atoms held, in a cell of 1.05 nm² by 22.5 Å, with a dipole correction. Its k-mesh is 2×2 shifted for structures and 3×3 for energies, which are extrapolated from a Gaussian smearing of 0.2 eV. Each energy had a search for lower electronic states. rev-vdW-DF2's also tested for a magnet, and the other methods have spin only where it found one. In a bond or a structure the slab's atoms are marked (s) and the layer's (l), and z is from the slab's highest atom under the layer alone. Atoms count as bonded within 1.22 times the sum of their covalent radii plus 0.1 Å, and hollows of different stacking aren't told apart. Wavenumbers are with the slab held still, so by the reduced mass the stretch of a bond to one of its atoms is too low, by up to about half where that atom is much the lighter. The layer is held still too, so the stretch of a heavy atom's bond to one of its light atoms can be several times too low. The layer's copies are spectators, and whatever the equation names is added to them. Every structure has that same count, which stay whole on the slab but are arranged anew, and its energy is taken against the layer alone, as its own search arranged it, which needn't be the lowest way. What is added can squeeze the spectators into the rest of a small cell, which can cost more than on a wide face at this coverage. Only a metal atom that is added, bare or in a complex, may bond to spectators, and not if one of its ligands is their like. Any other bond to one counts as another species, and so as another step. Whether such a layer would form, or last at a process's temperature, isn't tested here.", "the_layer_alone_in_rev-vdW-DF2": {"copies_by_their_bonds": {"Cl to 2 Ni": 4, "Cl to 1 Ni and 1 Si": 2}}, "known_errors": ["Against 9 binding energies of H, O and small molecules on Ru, Rh and Ir, derived from measurements, the mean absolute error was 0.33 eV (29% of the mean size) in rev-vdW-DF2, 0.49 (43%) in r²SCAN+rVV10, 0.33 (29%) in optB88-vdW and 0.29 (25%) in RPBE. In rev-vdW-DF2, all of them were too strong. RPBE's error is mostly that of NH₃ and two alkanes, which it binds too weakly or not at all. In rev-vdW-DF2, 7 differences between them of over 0.2 eV (0.61 on average) were 25% off, and 100% had the right sign. So rev-vdW-DF2 missed our pass mark (0.2 eV and 25%, with differences under 50% off and 85% right in sign). Trends between faces are barely tested. No measured case had a halogen, a precursor or a large ligand, or was on Mo or a compound.", "That check is of clean faces. Among spectators only two values were checked, water's binding among O on Ru and CO's barrier to burning among O on Rh (with 0.44 of a layer, against the measured 0.5), and the mean absolute error was 0.18 eV (20% of the mean size) in rev-vdW-DF2, 0.33 (37%) in r²SCAN+rVV10, 0.18 (21%) in optB88-vdW and 0.27 (30%) in RPBE. These are too few for a pass.", "A lower arrangement may exist. A fragment that is no step's reactant has seldom had such a start.", "Of 161 random states and tops on covered faces, a search twice as long from another seed found one lower by over 0.1 eV for 29 (18%), by 1.12 eV at most, and only a higher one for 25. It found one for 1 of the 2 that had none.", "In 14 random cases with no spin in the narrower cells, VASP's r²SCAN+rVV10 gave the saddles' heights over their two ends within 0.008 eV of this program's on average (1.0% of their mean size), and 0.04 eV at worst."], "search": "The learned potential PET-MAD relaxed 64 starts, and then 32 changes to the lowest. Some were set aside, as it bonded to a spectator (3 starts). Another learned potential relaxed the lowest again. DFT relaxed 5 of the proposed structures.", "reaction": "HCl(g) → HCl*", "its_energy_eV": {"covered": {"rev-vdW-DF2": -0.75, "r²SCAN+rVV10": -0.91, "optB88-vdW": -0.77, "RPBE": -0.25, "range": "0.66 eV, 99% of their mean size (0.16 eV without RPBE)", "signs": "agree"}}, "in_rev-vdW-DF2": {"bonded": "Cl to 1 Ni", "bonds_to_the_slab_Å": {"Cl1–Ni(s)": [2.28]}, "own_bonds_Å": {"Cl1–H2": 1.36}, "bader_charge_e": 0.03, "bader_charges_e": {"Cl1": -0.32, "H2": 0.35}, "work_function_eV": {"the_layer_alone": 5.86, "with_it": 5.6}, "wavenumbers_cm-1": "57 112 195 528 732 1975", "to_the_nearest_spectators_Å": ["H2–Cl(l) 2.01", "Cl1–Cl(l) 3.95", "Cl1–Cl(l) 4.43"], "structure_Å": "Cl1 0.00 0.00 2.09; H2 1.31 -0.36 1.97; Ni(s) -0.47 0.08 -0.14; Cl(l) 3.17 -1.01 1.57; Cl(l) 1.03 -3.75 1.40; Cl(l) -1.97 3.93 1.51"}, "notes": ["So that value says nothing of the layer's effect, and isn't given."], "notes_on_the_results": {"doubts": ["In rev-vdW-DF2 2 of 5 starts of HCl* didn't stay as they were. The lowest of those bonded to a spectator, or changed or pushed off one, 0.16 eV above the given state."]}, "run_times": ["a search for a fragment's layers with the learned potential PET-MAD (86 atoms): 2,637 s on 16 vCPUs (AMD EPYC).", "anneals by molecular dynamics, and relaxations with a learned potential, and not DFT (78 atoms): 63 s on one shared H100.", "relaxations with a learned potential, and not DFT, 2 runs (78 to 80 atoms): 1 s each on one shared H100.", "rev-vdW-DF2 relaxation of a slab in our DFT code, 10 runs (78 to 80 atoms): 54 to 210 s each on 16 vCPUs (AMD EPYC, Intel Xeon).", "rev-vdW-DF2 single point on a slab in our DFT code, with a search for lower electronic states, 3 runs (78 to 80 atoms): 32 to 335 s each on 16 vCPUs (AMD EPYC, Intel Xeon).", "a search for a fragment's poses with the learned potential PET-MAD (74 atoms): 149 s on 16 vCPUs (AMD EPYC).", "a search for a fragment's poses among spectators with the learned potential PET-MAD (80 atoms): 252 s on 16 vCPUs (AMD EPYC).", "r²SCAN+rVV10 single point on a slab in our DFT code, with a search for lower electronic states, 2 runs (78 to 80 atoms): 112 to 183 s each on 16 vCPUs (AMD EPYC).", "optB88-vdW single point on a slab in our DFT code, with a search for lower electronic states, 2 runs (78 to 80 atoms): 37 to 41 s each on 16 vCPUs (AMD EPYC).", "RPBE single point on a slab in our DFT code, with a search for lower electronic states, 2 runs (78 to 80 atoms): 38 to 54 s each on 16 vCPUs (AMD EPYC).", "rev-vdW-DF2 force constants of an adsorbate by finite differences in our DFT code (80 atoms): 156 s on 16 vCPUs (AMD EPYC)."]}